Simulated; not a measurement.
{"formula": "Sr3YTi2O9", "space_group": "P-3m1", "property": "band gap", "method": {"name": "HSE06, without phonons or spin–orbit coupling", "program": "dft", "known_error": "In our tests HSE06 and r²SCAN disagreed on which magnets are half-metals, as on Co₂MnSi and Co₂FeSi, and we have no test of one spin's gap against measurement."}, "notes": ["HSE06 exaggerates a metal's splitting of the spins, and can make a half-metal of one that really has no such gap, or no moments.", "The calculation keeps the crystal's symmetry, so it could miss a gap that needs orbitals or charges to order, or atoms to pair.", "The remaining notes are on the crystal's structure and ground state.", "r²SCAN can give a metal moments that are too large, or that the real one lacks, and can choose the wrong order."], "caution": "The crystal's structure or ground state is in some doubt; see the notes after the results.", "values": {"band_gap_eV": 0.0, "gap_of_one_spin_eV": 4.6, "sizes_of_the_largest_moments_within_atomic_spheres_μB": {"O": 0.21}}, "structure": {"cell": {"a": 5.701, "c": 7.176}, "sites": [["Sr", "1a", 0, 0, 0], ["Sr", "2d", "1/3", "2/3", 0.2968], ["Y", "1b", 0, 0, 0.5], ["Ti", "2d", "1/3", "2/3", 0.8311], ["O", "3e", 0.5, 0, 0], ["O", "6i", 0.1736, 0.8264, 0.6897]], "relaxed_in": "r²SCAN", "starting_structure": "a calculated one from the Alexandria database"}, "ground_state": {"method": "r²SCAN", "program": "dft", "energy_above_hull_meV_per_atom": 104, "band_gap_eV": 0.0, "magnetic_order": "ferromagnetic", "kind_of_order_is_decided_in_this_method": false}, "notes_on_the_results": {"notes": ["It is a half-metal in HSE06: the majority spin has a gap of 4.60 eV, with the Fermi level about 0.4 eV above the gap's lower edge.", "In r²SCAN it is a half-metal too.", "The remaining notes are on the crystal's structure and ground state.", "The magnetic order is undecided, since the lowest states are too close to rank with confidence.", "The ground state's Fermi level lies about 0.3 eV below a gap of about 3.0 eV, with 1 hole between them for every 15 atoms. The crystal's carriers and moments are those of holes in its anions' p bands. A functional without exact exchange spreads such holes too far, and so can a hybrid on the same symmetric structure. A real crystal would probably trap them, on single anions or in bonds between two, and not be a magnetic metal."]}, "run_times": {"this_property": ["HSE06 single point with band energies (15 atoms, 100 k-points, bands at 6 k-points, spin-polarised): 56 s on 16 vCPUs (AMD EPYC).", "PBEsol+U single point (15 atoms, 18 k-points, spin-polarised): 8 s on 4 vCPUs (AMD EPYC).", "HSE06 single point (15 atoms, 100 k-points, spin-polarised): 46 s on 16 vCPUs (AMD EPYC).", "Together these used 28 vCPU-minutes."]}}